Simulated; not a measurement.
{"material": "amorphous Mg₀.₆Al₀.₄O₁.₂ on Si", "family": "amorphous insulators on silicon, germanium and other cubic channels", "design": {"channel": "Si", "host": "Mg", "guest": "Al", "share": 0.4, "nitrogen": 0}, "what": "one periodic stack of amorphous Mg₀.₆Al₀.₄O₁.₂ and Si(001), with two interfaces", "formula": "Al26Mg39O94Si88", "method": "A stack is periodic, with two abrupt interfaces on Si(001), and has no native oxide, interlayer, hydrogen or fixed charge. The insulator has just enough extra anions to take the electrons of the faces' cut bonds. The insulator was melted and quenched between the faces by the learned potential PET-MAD, with every mass set to 25 u, under restraints that keep the channel whole, its back bonds free of anions, the anions apart and the film unpolarised. Then r²SCAN relaxed it for up to about eight steps at one k-point, with the channel's inner planes held, and lined up the two sides by the potentials at their atoms. The insulator's edges are medians over 6 cells of the glass alone, which PET-MAD quenched and r²SCAN relaxed. They are from PBE0 with 1/ε∞ of exact exchange, in one snapshot of PET-MAD's zero-point and 300 K vibrations. The channel's edges are HSE06's at r²SCAN's lattice, with the valence edge raised as spin–orbit coupling raises r²SCAN's. The code is our DFT code, but for the channel's lattice and spin–orbit shift and the glass's ε∞, which are VASP's.", "check_against_measurements": {"summary": "This method failed its check, against internal photoemission from one group on 12 channels and photoemission from seven groups on silicon. Between channels, a change in the insulator's conduction edge over the channel's valence edge was 0.68 eV off (root mean square), where 0.5 was allowed and predicting no change gives 0.70. A change of insulator was 0.69 eV off for electrons, against 0.64, and 0.87 for holes, against 0.92. Without silica, both were about twice as far off as predicting no change. Against internal photoemission, the conduction edges of insulators other than silica lay 0.5 eV too low on silicon, on average, and 0.5 eV too high on germanium. Barriers for holes were 0.7 eV too high on average, and Al₂O₃'s and HfO₂'s on silicon 0.9 to 2.3 eV too high. Nine of the alloy channels weren't compared, SiGe among them. The channel's gap, which the barrier for electrons subtracts, is unchecked, as are the density, the permittivity and the bonds.", "properties": {}}, "caveats": ["The potential feels no long-range field, and it sets where the ions near the interface end up, and so the interface's dipole. Melting eight pairs again in r²SCAN moved their mean barriers by up to 0.7 eV, and the standard errors leave that out.", "A stack has a gap if r²SCAN gives it over 0.3 eV at its one k-point. The others are averaged in, and the mean is unsound if they are the majority.", "By our own rule, a cell is partly crystallised if its cations' strongest Bragg peak is over half a perfect crystal's. Glassy ones have 0.15 to 0.4 of it, and some lie between.", "The hybrid's gaps of these glasses can miss those of real films by about 2 eV either way. Silica's is 9.9 eV against a measured 8.9 (Afanas'ev and Stesmans, 2000)."], "against_photoemission": "This very pair wasn't compared. In the check's MgO on Si, the insulator's conduction edge over the channel's valence edge is 0.80 eV below one group's measured value, and the barrier for holes is 0.31 eV above what follows from that group's gap of the insulator. This design may miss by another amount.", "this_stack": {"electron_barrier_ev": 1.861, "hole_barrier_ev": 3.421, "r2scan_gap_at_one_k_point_ev": 1.301}, "mean_of_all_stacks": {"electron_barrier_ev": 1.496, "hole_barrier_ev": 3.786, "percent_with_a_gap": 90.0}, "partly_crystallised": false, "strongest_bragg_peak_of_the_cations": 0.162, "mean_atom_of_the_channel_faces": {"bonds_to_insulator_anions": 2.0, "bonds_to_insulator_cations": 0.25, "bonds_along_the_face": 0.0, "share_with_under_four_bonds": 0.0}, "largest_force_left_ev_angstrom": 0.112, "quench_ps": 13.8, "structure_from_learned_potential": {"lattice_angstrom": [[10.88, 0.0, 0.0], [0.0, 10.88, 0.0], [0.0, 0.0, 31.488]], "sites_fractional": [["Si", 0.9694, 0.9822, 0.4343], ["Si", 0.27, 0.2871, 0.4343], ["Si", 0.9785, 0.4807, 0.4286], ["Si", 0.2754, 0.7665, 0.4308], ["Si", 0.4783, 0.9843, 0.4332], ["Si", 0.7838, 0.2616, 0.43], ["Si", 0.4878, 0.4927, 0.4351], ["Si", 0.7493, 0.7752, 0.4241], ["Si", 0.1303, 0.383, 0.3878], ["Si", 0.3724, 0.134, 0.3927], ["Si", 0.1225, 0.8759, 0.3932], ["Si", 0.3863, 0.6303, 0.3884], ["Si", 0.6266, 0.3728, 0.3933], ["Si", 0.8816, 0.1225, 0.3858], ["Si", 0.6218, 0.895, 0.3846], ["Si", 0.8712, 0.6287, 0.3887], ["Si", 0.0079, 0.2525, 0.3451], ["Si", 0.2478, 0.0043, 0.3484], ["Si", 0.0022, 0.7511, 0.3467], ["Si", 0.255, 0.5072, 0.3453], ["Si", 0.5019, 0.2499, 0.3476], ["Si", 0.7526, 0.008, 0.3426], ["Si", 0.5057, 0.7548, 0.3444], ["Si", 0.7467, 0.4991, 0.3467], ["Si", 0.125, 0.125, 0.3023], ["Si", 0.375, 0.375, 0.3023], ["Si", 0.125, 0.625, 0.3023], ["Si", 0.375, 0.875, 0.3023], ["Si", 0.625, 0.125, 0.3023], ["Si", 0.875, 0.375, 0.3023], ["Si", 0.625, 0.625, 0.3023], ["Si", 0.875, 0.875, 0.3023], ["Si", 0.0, 0.0, 0.2591], ["Si", 0.25, 0.25, 0.2591], ["Si", 0.0, 0.5, 0.2591], ["Si", 0.25, 0.75, 0.2591], ["Si", 0.5, 0.0, 0.2591], ["Si", 0.75, 0.25, 0.2591], ["Si", 0.5, 0.5, 0.2591], ["Si", 0.75, 0.75, 0.2591], ["Si", 0.125, 0.375, 0.2159], ["Si", 0.375, 0.125, 0.2159], ["Si", 0.125, 0.875, 0.2159], ["Si", 0.375, 0.625, 0.2159], ["Si", 0.625, 0.375, 0.2159], ["Si", 0.875, 0.125, 0.2159], ["Si", 0.625, 0.875, 0.2159], ["Si", 0.875, 0.625, 0.2159], ["Si", 0.0, 0.25, 0.1728], ["Si", 0.25, 0.0, 0.1728], ["Si", 0.0, 0.75, 0.1728], ["Si", 0.25, 0.5, 0.1728], ["Si", 0.5, 0.25, 0.1728], ["Si", 0.75, 0.0, 0.1728], ["Si", 0.5, 0.75, 0.1728], ["Si", 0.75, 0.5, 0.1728], ["Si", 0.125, 0.125, 0.1296], ["Si", 0.375, 0.375, 0.1296], ["Si", 0.125, 0.625, 0.1296], ["Si", 0.375, 0.875, 0.1296], ["Si", 0.625, 0.125, 0.1296], ["Si", 0.875, 0.375, 0.1296], ["Si", 0.625, 0.625, 0.1296], ["Si", 0.875, 0.875, 0.1296], ["Si", 0.9984, 0.9991, 0.0884], ["Si", 0.2564, 0.2432, 0.0867], ["Si", 0.0023, 0.4975, 0.0837], ["Si", 0.2525, 0.7452, 0.0846], ["Si", 0.5056, 0.9957, 0.0841], ["Si", 0.7515, 0.2484, 0.0853], ["Si", 0.4983, 0.5012, 0.0868], ["Si", 0.7548, 0.7462, 0.0847], ["Si", 0.1333, 0.3653, 0.0429], ["Si", 0.3806, 0.1203, 0.041], ["Si", 0.1148, 0.869, 0.0461], ["Si", 0.3783, 0.6189, 0.039], ["Si", 0.6232, 0.377, 0.0446], ["Si", 0.878, 0.118, 0.0426], ["Si", 0.6373, 0.8744, 0.0393], ["Si", 0.8726, 0.6165, 0.0385], ["Si", 0.0228, 0.2219, 0.001], ["Si", 0.2247, 0.0068, 0.0053], ["Si", 0.9832, 0.7624, 0.998], ["Si", 0.2808, 0.4583, 0.9978], ["Si", 0.4972, 0.2632, 0.9991], ["Si", 0.7853, 0.9801, 0.9934], ["Si", 0.5307, 0.7263, 0.9991], ["Si", 0.7269, 0.5031, 0.9952], ["Mg", 0.2563, 0.3344, 0.7862], ["O", 0.8873, 0.6976, 0.5981], ["Mg", 0.3704, 0.8709, 0.9224], ["O", 0.3873, 0.1141, 0.69], ["O", 0.4896, 0.4463, 0.6664], ["Mg", 0.5453, 0.7974, 0.6886], ["O", 0.3732, 0.3962, 0.45], ["O", 0.7224, 0.5611, 0.6645], ["O", 0.4785, 0.2825, 0.8811], ["Al", 0.0019, 0.5721, 0.8414], ["O", 0.6512, 0.7738, 0.8009], ["Al", 0.5707, 0.7712, 0.5842], ["Mg", 0.1304, 0.8372, 0.8709], ["O", 0.5362, 0.6269, 0.7315], ["Mg", 0.1962, 0.6489, 0.7748], ["Al", 0.8754, 0.8244, 0.5093], ["O", 0.4881, 0.7213, 0.6312], ["Al", 0.7403, 0.1236, 0.8377], ["Mg", 0.634, 0.8898, 0.8518], ["O", 0.3135, 0.1587, 0.812], ["Al", 0.9797, 0.8242, 0.7282], ["O", 0.0297, 0.9748, 0.8932], ["Al", 0.7989, 0.6082, 0.5648], ["O", 0.1321, 0.5471, 0.5478], ["Al", 0.7695, 0.0071, 0.5844], ["O", 0.179, 0.0524, 0.7411], ["O", 0.8834, 0.8665, 0.9778], ["O", 0.7733, 0.7011, 0.5172], ["O", 0.206, 0.2396, 0.4761], ["Mg", 0.0008, 0.1284, 0.7435], ["O", 0.3526, 0.0654, 0.9004], ["O", 0.85, 0.4623, 0.5522], ["O", 0.1982, 0.0972, 0.6308], ["Al", 0.1853, 0.0581, 0.797], ["O", 0.5013, 0.5721, 0.8851], ["O", 0.7256, 0.8138, 0.6998], ["O", 0.2464, 0.7271, 0.8993], ["O", 0.6654, 0.8928, 0.5924], ["Mg", 0.3096, 0.4808, 0.6874], ["O", 0.5408, 0.2044, 0.7511], ["O", 0.3701, 0.396, 0.7429], ["O", 0.8819, 0.8061, 0.773], ["Mg", 0.0774, 0.3702, 0.921], ["O", 0.9958, 0.0566, 0.4783], ["O", 0.7644, 0.2282, 0.7944], ["O", 0.3342, 0.4071, 0.8357], ["O", 0.2469, 0.75, 0.5776], ["Al", 0.3729, 0.1754, 0.5522], ["Mg", 0.6142, 0.1517, 0.5087], ["O", 0.5307, 0.5338, 0.484], ["O", 0.5812, 0.0803, 0.8456], ["O", 0.4621, 0.846, 0.8649], ["Al", 0.2706, 0.2362, 0.6192], ["O", 0.2353, 0.6947, 0.4734], ["O", 0.847, 0.5307, 0.8364], ["O", 0.4937, 0.7818, 0.9533], ["O", 0.8491, 0.9641, 0.5356], ["O", 0.5891, 0.9942, 0.67], ["Mg", 0.1969, 0.1884, 0.6989], ["O", 0.7679, 0.0431, 0.9466], ["O", 0.3816, 0.927, 0.6126], ["Al", 0.8735, 0.1893, 0.6621], ["Mg", 0.986, 0.1392, 0.8666], ["O", 0.2078, 0.4911, 0.9535], ["O", 0.5086, 0.7761, 0.5318], ["Al", 0.0638, 0.4482, 0.7437], ["O", 0.5228, 0.0177, 0.4811], ["Mg", 0.1327, 0.1575, 0.5228], ["Al", 0.4775, 0.431, 0.8624], ["O", 0.2513, 0.9364, 0.9615], ["Mg", 0.3971, 0.9029, 0.5137], ["Al", 0.6949, 0.2428, 0.7446], ["O", 0.2671, 0.3231, 0.6637], ["O", 0.7338, 0.778, 0.8892], ["O", 0.8598, 0.8677, 0.4516], ["O", 0.1766, 0.5486, 0.7214], ["O", 0.3889, 0.5068, 0.5685], ["O", 0.3879, 0.36, 0.9824], ["Mg", 0.4565, 0.5045, 0.78], ["Mg", 0.8256, 0.3035, 0.577], ["O", 0.9688, 0.2355, 0.5369], ["O", 0.0513, 0.7058, 0.9573], ["O", 0.0201, 0.7648, 0.5179], ["Mg", 0.4857, 0.7526, 0.7758], ["Al", 0.2556, 0.5833, 0.5823], ["O", 0.1291, 0.1181, 0.9851], ["Mg", 0.009, 0.417, 0.5284], ["Al", 0.4525, 0.0478, 0.644], ["O", 0.8079, 0.9801, 0.8465], ["Mg", 0.1408, 0.6823, 0.6838], ["Mg", 0.5008, 0.2325, 0.8127], ["Mg", 0.8561, 0.9106, 0.9089], ["O", 0.4769, 0.251, 0.5209], ["O", 0.7617, 0.1827, 0.4742], ["O", 0.7707, 0.1612, 0.7036], ["Al", 0.8726, 0.1201, 0.5137], ["O", 0.0698, 0.5243, 0.8892], ["Al", 0.1111, 0.6426, 0.5024], ["Mg", 0.4432, 0.2853, 0.7023], ["Mg", 0.3813, 0.6834, 0.86], ["O", 0.5788, 0.4101, 0.8173], ["O", 0.8445, 0.0523, 0.6318], ["O", 0.7394, 0.1508, 0.5559], ["Al", 0.23, 0.976, 0.5944], ["O", 0.6834, 0.9883, 0.7507], ["O", 0.9369, 0.4531, 0.7121], ["O", 0.8819, 0.3708, 0.4421], ["Mg", 0.0326, 0.0046, 0.6505], ["Mg", 0.0483, 0.7658, 0.5816], ["Al", 0.3254, 0.7687, 0.6288], ["Mg", 0.8223, 0.7109, 0.6568], ["Mg", 0.7575, 0.3807, 0.8331], ["Mg", 0.2607, 0.9015, 0.7235], ["O", 0.1138, 0.2939, 0.751], ["Al", 0.6094, 0.6719, 0.5051], ["O", 0.6326, 0.6198, 0.9799], ["O", 0.9232, 0.9701, 0.7099], ["O", 0.1292, 0.7938, 0.7464], ["O", 0.02, 0.1721, 0.6806], ["O", 0.2403, 0.2648, 0.5644], ["O", 0.6353, 0.6169, 0.5731], ["O", 0.024, 0.0808, 0.8063], ["Mg", 0.6094, 0.6775, 0.9172], ["O", 0.2321, 0.8321, 0.6678], ["O", 0.0801, 0.5207, 0.7956], ["Mg", 0.795, 0.7, 0.8362], ["O", 0.7587, 0.4257, 0.9539], ["O", 0.9951, 0.7399, 0.8451], ["O", 0.1332, 0.2249, 0.8902], ["Mg", 0.1726, 0.0668, 0.9228], ["O", 0.9765, 0.7391, 0.6815], ["Mg", 0.5128, 0.0369, 0.7302], ["Mg", 0.419, 0.4184, 0.5173], ["Mg", 0.302, 0.2445, 0.871], ["O", 0.0758, 0.9325, 0.5945], ["Mg", 0.7771, 0.247, 0.9404], ["Al", 0.7313, 0.8374, 0.758], ["O", 0.6906, 0.3899, 0.7189], ["Al", 0.7482, 0.9916, 0.6965], ["O", 0.372, 0.8766, 0.4483], ["O", 0.8098, 0.2283, 0.8751], ["O", 0.4373, 0.8733, 0.7344], ["O", 0.5821, 0.2069, 0.9616], ["Mg", 0.5111, 0.5353, 0.613], ["Al", 0.8131, 0.4337, 0.6813], ["Al", 0.5995, 0.5153, 0.6994], ["O", 0.4262, 0.17, 0.6057], ["O", 0.0307, 0.525, 0.4748], ["O", 0.6387, 0.7241, 0.4527], ["O", 0.2875, 0.0333, 0.5413], ["Al", 0.1493, 0.6206, 0.9254], ["O", 0.2236, 0.9265, 0.8262], ["O", 0.3612, 0.651, 0.7997], ["Mg", 0.3836, 0.9954, 0.8444], ["Mg", 0.5189, 0.1361, 0.9093], ["Mg", 0.9547, 0.9104, 0.8187], ["O", 0.9633, 0.2729, 0.9572], ["O", 0.8303, 0.3273, 0.6383], ["O", 0.2621, 0.6029, 0.6388]]}, "structure_after_r2scan": {"lattice_angstrom": [[10.88, 0.0, 0.0], [0.0, 10.88, 0.0], [0.0, 0.0, 31.488]], "sites_fractional": [["Si", 0.965, 0.978, 0.4356], ["Si", 0.2668, 0.28, 0.4349], ["Si", 0.9777, 0.4758, 0.4305], ["Si", 0.2731, 0.7643, 0.4316], ["Si", 0.4783, 0.9815, 0.4333], ["Si", 0.7822, 0.2592, 0.4318], ["Si", 0.4823, 0.487, 0.435], ["Si", 0.7477, 0.7721, 0.4235], ["Si", 0.1278, 0.379, 0.3887], ["Si", 0.3727, 0.1315, 0.3928], ["Si", 0.1203, 0.8744, 0.3941], ["Si", 0.3829, 0.6275, 0.3888], ["Si", 0.6251, 0.3699, 0.3941], ["Si", 0.8789, 0.1206, 0.387], ["Si", 0.6206, 0.8923, 0.3842], ["Si", 0.8719, 0.6248, 0.3899], ["Si", 0.0055, 0.2502, 0.3454], ["Si", 0.2469, 0.0024, 0.3485], ["Si", 0.0007, 0.7495, 0.347], ["Si", 0.2522, 0.5041, 0.3456], ["Si", 0.5013, 0.2484, 0.3474], ["Si", 0.7515, 0.0068, 0.3427], ["Si", 0.5032, 0.7522, 0.3444], ["Si", 0.7462, 0.4973, 0.3472], ["Si", 0.125, 0.125, 0.3023], ["Si", 0.375, 0.375, 0.3023], ["Si", 0.125, 0.625, 0.3023], ["Si", 0.375, 0.875, 0.3023], ["Si", 0.625, 0.125, 0.3023], ["Si", 0.875, 0.375, 0.3023], ["Si", 0.625, 0.625, 0.3023], ["Si", 0.875, 0.875, 0.3023], ["Si", 0.0, 0.0, 0.2591], ["Si", 0.25, 0.25, 0.2591], ["Si", 0.0, 0.5, 0.2591], ["Si", 0.25, 0.75, 0.2591], ["Si", 0.5, 0.0, 0.2591], ["Si", 0.75, 0.25, 0.2591], ["Si", 0.5, 0.5, 0.2591], ["Si", 0.75, 0.75, 0.2591], ["Si", 0.125, 0.375, 0.2159], ["Si", 0.375, 0.125, 0.2159], ["Si", 0.125, 0.875, 0.2159], ["Si", 0.375, 0.625, 0.2159], ["Si", 0.625, 0.375, 0.2159], ["Si", 0.875, 0.125, 0.2159], ["Si", 0.625, 0.875, 0.2159], ["Si", 0.875, 0.625, 0.2159], ["Si", 0.0, 0.25, 0.1728], ["Si", 0.25, 0.0, 0.1728], ["Si", 0.0, 0.75, 0.1728], ["Si", 0.25, 0.5, 0.1728], ["Si", 0.5, 0.25, 0.1728], ["Si", 0.75, 0.0, 0.1728], ["Si", 0.5, 0.75, 0.1728], ["Si", 0.75, 0.5, 0.1728], ["Si", 0.125, 0.125, 0.1296], ["Si", 0.375, 0.375, 0.1296], ["Si", 0.125, 0.625, 0.1296], ["Si", 0.375, 0.875, 0.1296], ["Si", 0.625, 0.125, 0.1296], ["Si", 0.875, 0.375, 0.1296], ["Si", 0.625, 0.625, 0.1296], ["Si", 0.875, 0.875, 0.1296], ["Si", 0.9973, 0.0001, 0.0887], ["Si", 0.254, 0.2459, 0.0867], ["Si", 0.0003, 0.5, 0.0844], ["Si", 0.2511, 0.7468, 0.085], ["Si", 0.5035, 0.9975, 0.0845], ["Si", 0.749, 0.2506, 0.0857], ["Si", 0.496, 0.5029, 0.087], ["Si", 0.7534, 0.7478, 0.0849], ["Si", 0.1301, 0.3705, 0.0436], ["Si", 0.3772, 0.1219, 0.0415], ["Si", 0.114, 0.8707, 0.0464], ["Si", 0.3744, 0.6209, 0.0391], ["Si", 0.6206, 0.3791, 0.0451], ["Si", 0.8755, 0.1209, 0.0438], ["Si", 0.6347, 0.8771, 0.04], ["Si", 0.8709, 0.6183, 0.0389], ["Si", 0.0187, 0.2276, 0.0028], ["Si", 0.2194, 0.0119, 0.0057], ["Si", 0.9814, 0.7652, 0.999], ["Si", 0.2748, 0.4632, 0.9975], ["Si", 0.4913, 0.2669, 0.0005], ["Si", 0.784, 0.9823, 0.9948], ["Si", 0.5271, 0.7296, 0.0003], ["Si", 0.7218, 0.5079, 0.996], ["Mg", 0.2482, 0.3363, 0.7858], ["O", 0.8849, 0.698, 0.597], ["Mg", 0.3611, 0.8738, 0.9233], ["O", 0.3869, 0.1393, 0.6902], ["O", 0.4813, 0.451, 0.6668], ["Mg", 0.5564, 0.8516, 0.6679], ["O", 0.3662, 0.3935, 0.4512], ["O", 0.7186, 0.5592, 0.6643], ["O", 0.4589, 0.3006, 0.8858], ["Al", 0.9889, 0.5844, 0.8407], ["O", 0.6342, 0.7951, 0.7969], ["Al", 0.5711, 0.7596, 0.5832], ["Mg", 0.1209, 0.8479, 0.8689], ["O", 0.5401, 0.6069, 0.7383], ["Mg", 0.1871, 0.6528, 0.7738], ["Al", 0.8678, 0.8212, 0.5097], ["O", 0.4838, 0.7165, 0.6294], ["Al", 0.7308, 0.1373, 0.84], ["Mg", 0.6233, 0.9024, 0.8503], ["O", 0.3045, 0.1674, 0.8128], ["Al", 0.9732, 0.8215, 0.7275], ["O", 0.0216, 0.9841, 0.8935], ["Al", 0.7988, 0.6031, 0.5645], ["O", 0.1281, 0.5587, 0.5504], ["Al", 0.7578, 0.0009, 0.588], ["O", 0.1834, 0.0588, 0.7398], ["O", 0.8804, 0.8684, 0.9802], ["O", 0.7702, 0.6942, 0.5169], ["O", 0.204, 0.2254, 0.4761], ["Mg", 0.998, 0.1317, 0.7397], ["O", 0.3378, 0.0801, 0.9011], ["O", 0.8533, 0.4581, 0.5533], ["O", 0.2154, 0.0892, 0.6294], ["Al", 0.1809, 0.0625, 0.7954], ["O", 0.4879, 0.5876, 0.8837], ["O", 0.7195, 0.8286, 0.6946], ["O", 0.2376, 0.736, 0.8976], ["O", 0.6652, 0.8755, 0.6014], ["Mg", 0.3006, 0.4776, 0.6863], ["O", 0.5447, 0.2037, 0.7534], ["O", 0.362, 0.3919, 0.7423], ["O", 0.8676, 0.8104, 0.7709], ["Mg", 0.0607, 0.3798, 0.9205], ["O", 0.9872, 0.0475, 0.4812], ["O", 0.7587, 0.2398, 0.797], ["O", 0.3252, 0.4197, 0.8333], ["O", 0.2514, 0.7679, 0.5786], ["Al", 0.3614, 0.1772, 0.5494], ["Mg", 0.6061, 0.1523, 0.5092], ["O", 0.5269, 0.5309, 0.4837], ["O", 0.5713, 0.0965, 0.8477], ["O", 0.4558, 0.8613, 0.8683], ["Al", 0.2569, 0.2394, 0.6163], ["O", 0.2342, 0.6978, 0.4756], ["O", 0.8336, 0.5439, 0.8366], ["O", 0.4854, 0.7881, 0.9555], ["O", 0.8347, 0.9562, 0.5382], ["O", 0.5907, 0.0333, 0.6663], ["Mg", 0.2031, 0.2055, 0.7001], ["O", 0.7658, 0.0465, 0.9485], ["O", 0.3917, 0.9301, 0.6184], ["Al", 0.8863, 0.1915, 0.6608], ["Mg", 0.9787, 0.1453, 0.8643], ["O", 0.2019, 0.4979, 0.9533], ["O", 0.5132, 0.7747, 0.5314], ["Al", 0.0536, 0.4518, 0.7435], ["O", 0.5226, 0.0144, 0.4814], ["Mg", 0.1207, 0.1434, 0.522], ["Al", 0.4641, 0.4434, 0.863], ["O", 0.2437, 0.9429, 0.9617], ["Mg", 0.3969, 0.8973, 0.5129], ["Al", 0.7001, 0.2387, 0.7456], ["O", 0.24, 0.3358, 0.6575], ["O", 0.7233, 0.7888, 0.887], ["O", 0.8543, 0.8656, 0.4523], ["O", 0.1692, 0.5496, 0.7209], ["O", 0.3826, 0.5128, 0.5681], ["O", 0.3817, 0.3632, 0.984], ["Mg", 0.444, 0.5071, 0.7805], ["Mg", 0.8186, 0.2992, 0.5762], ["O", 0.9602, 0.227, 0.5388], ["O", 0.0494, 0.7099, 0.9583], ["O", 0.0147, 0.7663, 0.5168], ["Mg", 0.4796, 0.7531, 0.7649], ["Al", 0.2546, 0.5964, 0.5826], ["O", 0.1246, 0.1243, 0.9868], ["Mg", 0.0152, 0.4113, 0.5321], ["Al", 0.4417, 0.0732, 0.643], ["O", 0.7993, 0.9931, 0.8461], ["Mg", 0.1314, 0.6824, 0.6826], ["Mg", 0.4926, 0.2422, 0.8122], ["Mg", 0.848, 0.9187, 0.9071], ["O", 0.4692, 0.2538, 0.5199], ["O", 0.7568, 0.1818, 0.4764], ["O", 0.8033, 0.1708, 0.7084], ["Al", 0.8626, 0.1125, 0.5162], ["O", 0.0574, 0.5351, 0.8888], ["Al", 0.1064, 0.6432, 0.5026], ["Mg", 0.4646, 0.296, 0.7058], ["Mg", 0.3745, 0.7025, 0.8561], ["O", 0.5683, 0.4148, 0.8197], ["O", 0.8312, 0.051, 0.6357], ["O", 0.7285, 0.1436, 0.5582], ["Al", 0.2345, 0.9639, 0.5933], ["O", 0.6866, 0.0026, 0.7456], ["O", 0.924, 0.4451, 0.7134], ["O", 0.8804, 0.3675, 0.4451], ["Mg", 0.0584, 0.9983, 0.6527], ["Mg", 0.0409, 0.7744, 0.5801], ["Al", 0.3244, 0.774, 0.6318], ["Mg", 0.8148, 0.7117, 0.6551], ["Mg", 0.7466, 0.393, 0.8334], ["Mg", 0.2561, 0.9054, 0.7203], ["O", 0.1066, 0.2983, 0.7508], ["Al", 0.6079, 0.6669, 0.5036], ["O", 0.6287, 0.6253, 0.9808], ["O", 0.9319, 0.9684, 0.7079], ["O", 0.1253, 0.7976, 0.7446], ["O", 0.0337, 0.1686, 0.6762], ["O", 0.2238, 0.2606, 0.5613], ["O", 0.6345, 0.6071, 0.5731], ["O", 0.0193, 0.0837, 0.8041], ["Mg", 0.5972, 0.6918, 0.9158], ["O", 0.2087, 0.8435, 0.6637], ["O", 0.0654, 0.5298, 0.7948], ["Mg", 0.779, 0.7115, 0.8322], ["O", 0.7532, 0.4293, 0.9551], ["O", 0.984, 0.7523, 0.8438], ["O", 0.1194, 0.2354, 0.8902], ["Mg", 0.1618, 0.076, 0.9228], ["O", 0.9641, 0.7256, 0.6839], ["Mg", 0.5127, 0.0448, 0.7268], ["Mg", 0.4117, 0.4208, 0.5173], ["Mg", 0.2886, 0.2567, 0.8713], ["O", 0.0732, 0.942, 0.5918], ["Mg", 0.7718, 0.2511, 0.9414], ["Al", 0.7197, 0.8482, 0.7532], ["O", 0.6767, 0.3781, 0.7148], ["Al", 0.7612, 0.0052, 0.6926], ["O", 0.3716, 0.8741, 0.4483], ["O", 0.8037, 0.2372, 0.8775], ["O", 0.439, 0.8767, 0.7215], ["O", 0.5746, 0.2094, 0.9628], ["Mg", 0.506, 0.5311, 0.6128], ["Al", 0.805, 0.4278, 0.6804], ["Al", 0.5957, 0.517, 0.6992], ["O", 0.4185, 0.1856, 0.6026], ["O", 0.034, 0.5184, 0.4766], ["O", 0.6369, 0.7238, 0.4526], ["O", 0.293, 0.0261, 0.5416], ["Al", 0.1437, 0.6276, 0.924], ["O", 0.2211, 0.9339, 0.8257], ["O", 0.3536, 0.6663, 0.7961], ["Mg", 0.3747, 0.0079, 0.8463], ["Mg", 0.5031, 0.1505, 0.9099], ["Mg", 0.9398, 0.9193, 0.8153], ["O", 0.9572, 0.2812, 0.9599], ["O", 0.8298, 0.324, 0.6372], ["O", 0.2584, 0.6139, 0.6393]]}, "definitions": "The barrier for holes is the channel's valence edge less the insulator's, and that for electrons is the insulator's conduction edge less the channel's. By our own rule, the glass's valence edge passes over one filled level for every 20 anions, which in oxides usually puts it 0.2 to 0.7 eV under the highest, and with nitrogen can put it further. Its conduction edge passes over up to as many empty levels that are spread over fewer than ten atoms.", "run_times": ["r²SCAN and HSE06 on the channel's crystal in our DFT code (8 atoms): 26 s on 16 vCPUs (Intel Xeon).", "melt, quench and vibrations of the glass with PET-MAD, 6 runs (132 atoms): 1,480 to 3,333 s each on 4 vCPUs (AMD EPYC, Intel Xeon).", "r²SCAN relaxation of the glass in our DFT code, 6 runs (132 atoms): 103 to 296 s each on 16 vCPUs (AMD EPYC).", "levels of the glass in our DFT code, once with HSE06 and twice with dielectric-dependent PBE0, 6 runs (132 atoms): 271 to 443 s each on 16 vCPUs (AMD EPYC).", "melt and quench of the insulator on the channel with PET-MAD, 10 runs (247 atoms): 664 to 3,543 s each on 16 vCPUs (AMD EPYC, Intel Xeon).", "r²SCAN relaxation of the stack in our DFT code, 10 runs (247 atoms): 98 to 469 s each on 16 vCPUs (AMD EPYC, Intel Xeon)."]}